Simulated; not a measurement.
{"formula": "ScGeTe", "space_group": "P4/nmm", "property": "optical response and colour of a metal", "method": {"name": "r²SCAN", "program": "dft", "known_error": "In our tests on 21 metals, its reflectance near 633 nm missed the measured one by 4 percentage points in the median, but by 19 to 28 in copper, TiN and AuAl₂, and in an earlier test by 38 in VN."}, "notes": ["The spectrum is that of independent particles, without local fields or spin–orbit coupling. The free electrons' damping isn't calculated, but taken as 0.1 eV. The transitions between bands are smeared by 0.1 eV, and their lifetimes, which would smooth peaks and dips, are left out.", "A reflectance is a flat surface's at normal incidence, and the colour is that of its mirror reflection in daylight. They and ε are means over polarisations. The film is free-standing and has that mean ε, and the sunlight is AM1.5G. The sphere is far smaller than the wavelength, and a value for a range is a mean over photon energy. The dip is the lowest clear local minimum from 390 to 750 nm, and its place is only rough.", "The lowest plasmon is taken as the first energy at which ε₁ rises through zero with an ε₂ under 2, or under 5 if that zero is sharp. The strongest peak of energy loss can lie far higher. Over 8 eV ε₁ often grazes zero, so the plasmon can be many eV wide, and another zero could have counted. Its energy hasn't been tested against measurement."], "values": {"unscreened_plasma_energy_of_free_electrons_eV": 5.45, "least_unscreened_plasma_energy_over_polarisations_eV": 3.56, "polarisation_of_plasmon_and_onset": "across c", "lowest_plasmon_eV": 17.16, "interband_onset_eV": null, "reflectance_percent": {"450 nm": 45, "550 nm": 41, "633 nm": 40, "650 nm": 41}, "permittivity_at_633_nm": {"ε1": 3.7, "ε2": 9.3}, "dip_in_reflectance": {"wavelength_nm": 610, "reflectance_percent": 40}, "interband_ε2": {"0.5 eV": 43, "0.75 eV": 21, "1 eV": 9.5, "1.25 eV": 15, "1.5 eV": 12, "2 eV": 9.3, "3 eV": 15, "5 eV": 8.3}, "colour_CIELAB": {"L*": 70, "a*": 0, "b*": -4, "C*": 4}, "sunlight_absorbed_by_an_opaque_piece_percent": 44, "daylight_through_a_10_nm_film_percent": 35, "width_of_hyperbolic_range_eV": 0.0, "absorption_of_a_small_sphere_in_water_um2_per_um3": {"400 to 700 nm": 16, "700 to 1350 nm": 7.7}, "mean_interband_ε2_from_800_to_2500_nm": 18}, "structure": {"origin_choice": 2, "cell": {"a": 3.867, "c": 8.945}, "sites": [["Sc", "2c", 0.25, 0.25, 0.2532], ["Ge", "2a", 0.75, 0.25, 0], ["Te", "2c", 0.25, 0.25, 0.6318]], "relaxed_in": "r²SCAN", "starting_structure": "a calculated one from the Alexandria database"}, "ground_state": {"method": "r²SCAN", "program": "dft", "energy_above_hull_meV_per_atom": 143, "magnetic_order": "none"}, "notes_on_the_results": {"notes": ["The free electrons' plasma energy is 5.45 eV (6.2 across c and 3.6 along c). The plasmon is given for light polarised across c, where the crystal conducts best. That polarisation's ε₁ first rises through zero at 1.98 eV, but with an ε₂ of 8.9 that is too damped to count as a plasmon. The lowest zero that is sharp, or has little loss, is the plasmon at 17.16 eV.", "Up to 8 eV, the mean ε₂ of the transitions between bands has local peaks of 15 at 1.2 eV, 15 at 2.8 eV and 5.6 at 7.5 eV. For light polarised across c, the ε₂ of the transitions between bands is already over 1 at 0.3 eV, the lowest energy that is looked at, so no onset is given. A clear window, in which it stays under 1 just above the plasmon, is looked for only where the plasmon lies under 5 eV.", "At 633 nm, by axis, ε is −0.33 + 8.7i across c and 12 + 11i along c. Depending on the polarisation, it reflects 41% across c and 39% along c, a contrast of 2 points.", "Between 0.5 and 5 eV, a small sphere of it in water absorbs with its most prominent peak at 1.83 eV, where its cross-section for each volume is 19 μm² per μm³ and ε is −3.2 + 8.1i for the polarisation that absorbs most. By 5 eV that cross-section has risen further, to 66. The sphere's plasmon needs ε₁ near −3.5 and a small ε₂.", "From 1.02 eV to 1.98 eV, ε₁ is negative for one polarisation and positive for another, and that is the widest of several such stretches. But to count as hyperbolic it has to be larger in size than ε₂ in both, and no such range is 0.05 eV wide. Within that stretch it comes nearest at 1.75 eV, where ε is −5.5 + 8.4i across c and 7.0 + 11i along c."]}, "run_times": {"this_property": ["r²SCAN single point with independent-particle optics (6 atoms, 432 k-points, 91 bands, k·p interpolation between the k-points): 52 s on 4 vCPUs (AMD EPYC)."]}}